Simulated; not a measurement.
{"formula": "BaZn2As2", "space_group": "Pnma", "property": "point defect", "of": {"defect": "Fe on Zn's site", "site": ["Zn", "4c", 0.099, 0.25, 0.0505]}, "method": {"name": "HSE06 supercell at one k-point, with the atoms held where r²SCAN left them after a search in PBEsol, and corrected for its size", "program": "VASP 6.6.1, with our DFT code for the band gap and the permittivities, our DFT code for the step to the valence-band top, and pydefect 0.10.1 for the correction", "known_error": "Twelve levels of V to Ni in five semiconductors, none an oxide or halide, lay 0.2 eV too near the valence band on average and up to 0.75. Any check of this hybrid's levels against measurement, here or in the notes, used r²SCAN's step from the supercell's highest filled level to the valence-band top. None was repeated with the hybrid's own step, which is used here. That step is calculated in our DFT code, and is taken to be the same in VASP."}, "notes": ["Where Fe has a partly filled d or f shell, its levels are less sure, since its structures and spins come from semilocal functionals, and a hybrid too can misplace such a shell.", "An electron that might trap itself beside it wasn't sought. Only the nearest neighbours are listed, so longer bonds may be left out."], "caution": "Some of these results are doubtful; see the notes after them.", "structure": {"cell": {"a": 10.032, "b": 4.246, "c": 10.874}, "sites": [["Ba", "4c", 0.247, 0.25, 0.3262], ["Zn", "4c", 0.048, 0.25, 0.6172], ["Zn", "4c", 0.099, 0.25, 0.0505], ["As", "4c", 0.3504, 0.25, 0.0399], ["As", "4c", 0.4788, 0.25, 0.6595]], "relaxed_in": "r²SCAN", "starting_structure": "a measured one from the Crystallography Open Database"}, "values": {"host_band_gap_eV": 0.78, "stable_charges": [0, -1], "transition_levels": [{"charges": "0/-1", "above_valence_band_eV": 0.69, "below_conduction_band_eV": 0.09}]}, "ground_state": {"method": "r²SCAN", "program": "our DFT code", "energy_above_hull_meV_per_atom": 0, "magnetic_order": "none"}, "notes_on_the_results": {"notes": ["Charges from +4 to −2 were calculated, in a supercell of 60 atoms whose images lie 10.0 Å apart. There, at one mean-value k-point, away from Γ, VASP relaxed 36 defect structures with PBEsol, and then, with r²SCAN, the best at each charge that the defect held. A relaxation stops, often at its first step in the second functional, once it is predicted to gain under 4 meV more in the first or 8 meV in the second, and that gain is counted. One that runs out of steps may have up to 50 meV left. The size correction (after Kumagai and Oba) uses a static permittivity of 19 to 24 by axis, from our DFT code's perturbation theory with r²SCAN. That functional gives this crystal a direct gap of only 0.54 eV, so the permittivity is a rough one, from a coarse k-mesh that avoids the points of high symmetry. Of two sites it is on the one that is lowest at a charge of 0, by 0.24 eV in PBEsol. Its other charges were started only there, and on another site its levels may differ.", "VASP then ran HSE06 on five of the defect's structures and on the perfect cell, with the atoms held. Those are the states that were stable in r²SCAN or might become so, with any other spin that lay lowest in PBEsol but that neither of the two could hold, and the hybrid hasn't tested any other charge. The valence-band top is the perfect cell's highest level, moved by HSE06's own step from its k-point to the true top, and the gap of 0.8 eV is HSE06's by our DFT code. The step from the perfect cell's highest filled level to the valence-band top is 0.30 eV, by two HSE06 runs in our DFT code on r²SCAN's structures: the perfect supercell at its one k-point, and the crystal's own cell on a k-mesh. Having only one k-point shifts that level, usually downwards through the exact exchange, and counting the step from it cancels that error.", "As the Fermi level rises through the gap, the defect's charge goes from 0 to −1. (0/−1) lies 0.69 eV above the valence-band top and 0.09 eV below the conduction-band bottom. No positive state was found to be stable in the gap (though the crossing (+1/0) lies only 0.22 eV inside the valence band).", "Counting from the valence-band top, the study from r²SCAN's energies, in the same gap, has (+1/0) at 0.13 eV; (0/−1) at 0.58 eV.", "At a charge of 0, with four unpaired electrons and 94% of the atoms' spin on one Fe, it has 4 As at 2.49 to 2.55 Å and 2 Zn at 2.98 Å, where Zn had 4 As at 2.52 to 2.58 Å and 2 Zn at 3.11 Å. At a charge of −1, with three unpaired electrons and 97% of the atoms' spin on one Fe, it has 4 As at 2.52 to 2.58 Å and 2 Zn at 2.95 Å, where Zn had 4 As at 2.52 to 2.58 Å and 2 Zn at 3.11 Å.", "In HSE06 some of the charge is in a band at a charge of +4 and +2, so those are left out.", "The level (0/−1) lies so near the conduction-band bottom that the charge −1 may not be stable.", "The remaining notes are on the crystal's structure and ground state.", "Learned potentials relaxed some other structures of this formula and put them higher, and DFT didn't calculate them, so one may still be lower.", "At its size, the gap in r²SCAN is typically 20 to 40% too narrow, by our tests, and can be under half the real one."]}, "run_times": {"this_property": ["Our DFT code, r²SCAN single point (20 atoms, 24 k-points): 17 s on 4 vCPUs (Intel Xeon 6975P-C).", "Our DFT code, HSE06 single point (20 atoms, 32 k-points): 1.8 min on 32 vCPUs (AMD EPYC).", "Our DFT code, r²SCAN single point with band energies (20 atoms, 63 k-points, bands at 4 k-points): 18 s on 4 vCPUs (AMD EPYC 9R45).", "Our DFT code, r²SCAN DFPT permittivity and Born charges with their ground state (20 atoms, 20 k-points): 46 s on one H100 GPU.", "Our DFT code, r²SCAN DFPT Γ-point phonons with their ground state (20 atoms, 20 k-points): 24 min on 16 vCPUs (AMD EPYC).", "pydefect, finite-size charge corrections, 44 runs: 2 to 3 s each on 4 vCPUs, summing to 98 s.", "Our DFT code, HSE06 single point of the perfect supercell for the step to the valence-band top (60 atoms, 1 k-point): 16 s on 16 vCPUs (Intel Xeon).", "Our DFT code, HSE06 single point with band edges for the step to the valence-band top (20 atoms, 54 k-points): 23 s on 16 vCPUs (Intel Xeon).", "Its runs, timed or not, include those on the perfect crystal, and the semilocal search for the defect's structures."]}}